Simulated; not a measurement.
{"formula": "C8H12O4S", "space_group": "P2_1", "property": "band gap", "method": {"name": "HSE06, without phonons or spin–orbit coupling, but for the values that name the coupling", "program": "dft", "known_error": "In our tests on crystals of molecules or rare-gas atoms, HSE06's gap was 2 to 4.6 eV narrower than our G₀W₀'s and 3.8 narrower than one measured band gap, though 0.3 above one edge of absorption."}, "notes": ["Coordinates of k are in the reciprocal axes of the conventional cell."], "structure": {"cell": {"a": 6.436, "b": 9.194, "c": 7.746, "beta": 105.57}, "sites": [["C", "2a", 0.0737, 0.003, 0.1495], ["C", "2a", 0.0924, 0.9002, 0.0004], ["C", "2a", 0.0992, 0.9248, 0.3297], ["C", "2a", 0.2549, 0.2215, 0.4634], ["C", "2a", 0.3522, 0.1036, 0.3726], ["C", "2a", 0.3904, 0, 0.8688], ["C", "2a", 0.4079, 0.6207, 0.5995], ["C", "2a", 0.458, 0.8862, 0.0128], ["H", "2a", 0.0211, 0.4615, 0.6038], ["H", "2a", 0.0394, 0.3217, 0.0289], ["H", "2a", 0.0809, 0.5599, 0.8945], ["H", "2a", 0.0889, 0.8069, 0.3159], ["H", "2a", 0.0814, 0.2057, 0.4399], ["H", "2a", 0.2807, 0.3273, 0.4091], ["H", "2a", 0.3309, 0.2239, 0.6074], ["H", "2a", 0.326, 0.6153, 0.4566], ["H", "2a", 0.3489, 0.5338, 0.6693], ["H", "2a", 0.3719, 0.7264, 0.6487], ["H", "2a", 0.4578, 0.9733, 0.7575], ["H", "2a", 0.4498, 0.1059, 0.9234], ["O", "2a", 0.2489, 0.1033, 0.1834], ["O", "2a", 0.2917, 0.822, 0.0587], ["O", "2a", 0.3113, 0.9624, 0.431], ["O", "2a", 0.3588, 0.3489, 0.9187], ["S", "2a", 0.1003, -0.006, 0.7939]], "relaxed_in": "r²SCAN+rVV10", "starting_structure": "a measured one from the Crystallography Open Database"}, "values": {"band_gap_eV": 5.29, "gap_type": "indirect", "valence_top_at": "zone-boundary point k = (0, 0, 0.5)", "conduction_bottom_at": "zone-boundary point k = (0.5, 0, −0.5)", "least_direct_gap_eV": 5.34, "least_direct_gap_at": "zone-boundary point k = (0.5, 0, −0.5)", "band_gap_with_spin_orbit_eV": 5.29}, "ground_state": {"method": "r²SCAN+rVV10", "program": "dft", "energy_above_hull_meV_per_atom": 197, "band_gap_eV": 4.17, "magnetic_order": "none"}, "notes_on_the_results": {"notes": ["Spin–orbit coupling doesn't change the gap in r²SCAN on this structure, and so is taken not to change HSE06's.", "The remaining notes are on the crystal's structure and ground state.", "Its volume ends 6% smaller than in the measured structure from which it began. The calculation leaves out thermal and zero-point expansion."]}, "run_times": {"this_property": ["HSE06 single point with band energies (50 atoms, 12 k-points, bands at 6 k-points): 20 s on 16 vCPUs (AMD EPYC).", "r²SCAN single point, 2 runs (50 atoms): 6 s (24 k-points) and 16 s (80 k-points) on 16 vCPUs (AMD EPYC).", "r²SCAN single point with band energies, 2 runs (50 atoms, 24 k-points): 14 s (bands at 21 k-points) and 24 s (bands at 79 k-points) on 16 vCPUs (AMD EPYC).", "r²SCAN+SOC single point with band energies (50 atoms, 24 k-points, with a search for the band edges over many further k-points): 86 s on 16 vCPUs (AMD EPYC).", "Together these used 44 vCPU-minutes.", "Of these, the runs added for a study of the band edges with spin–orbit coupling (methods run: r²SCAN, r²SCAN+SOC) used 39 vCPU-minutes.", "A calculation may also rest on runs that weren't added for it."]}}